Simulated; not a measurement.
{"formula": "Sr2AuIn6", "space_group": "P-3m1", "property": "electric field gradients and quadrupole couplings", "method": {"name": "r²SCAN", "program": "dft", "known_error": "These runs use's own PAW data, which differ from the ground state's."}, "notes": ["The gradients are for atoms at rest. Vzz is the tensor's principal value of largest size. A coupling is the size of eQVzz/h, for the isotope's tabulated quadrupole moment Q (Stone, IAEA, INDC(NDS)-0833, 2021).", "Spin–orbit coupling is left out, which can move the gradients at and beside Au and In. In our tests it moved some heavy elements' by next to nothing, and Bi's in Bi₂Se₃ by over half."], "caution": "Some of these results are doubtful; see the notes after them.", "values": {"sites": {"Sr": {"Vzz_1e21_V_per_m2": 1.65, "asymmetry": 0.0, "isotope": "87Sr", "quadrupole_coupling_size_MHz": 12.2, "highest_NQR_line_MHz": 2.03}, "Au": {"Vzz_1e21_V_per_m2": -3.61, "asymmetry": 0.0, "Vzz_axis": "along c", "isotope": "197Au", "quadrupole_coupling_size_MHz": 47.8, "highest_NQR_line_MHz": 23.9}, "In": {"Vzz_1e21_V_per_m2": 6.2, "asymmetry": 0.96, "isotope": "115In", "quadrupole_coupling_size_MHz": 116, "highest_NQR_line_MHz": 17.8}}}, "structure": {"cell": {"a": 6.586, "c": 6.46}, "sites": [["Sr", "2d", "1/3", "2/3", 0.1452], ["Au", "1a", 0, 0, 0], ["In", "6i", 0.1732, 0.8268, 0.6784]], "relaxed_in": "r²SCAN", "starting_structure": "a calculated one from the Alexandria database"}, "ground_state": {"method": "r²SCAN", "program": "dft", "energy_above_hull_meV_per_atom": 67, "magnetic_order": "none"}, "notes_on_the_results": {"notes": ["At Au, a coarser mesh of k-points changes the gradient by 5%.", "By Löwdin's projections in the DFT code, Au's d orbitals hold 9.62 electrons, and dxy + dx²−y² − (dxz + dyz)/2 − dz² is +0.04, with z along the axis of Vzz. These counts move charge from anions to cations, so they compare only between sites with like neighbours, and to about 0.03 electron. A positive imbalance makes Vzz more positive, but uneven p orbitals, which aren't counted, often outweigh it.", "The gradient at Au is less sure than the known error says. Those of linear gold(I) were 11 to 38% too small, and those of square-planar gold(III) up to 1.9 mm/s off, most of all where the measured one is near zero.", "At Sr and In, a coarser mesh of k-points may change the gradient by up to a quarter, or by 0.04 × 10²¹ V/m² where it is small.", "Where the asymmetry is near 1, Vzz's sign and axis say little."]}, "run_times": {"this_property": ["r²SCAN single point with electric field gradients (9 atoms, 13×13×13 k-mesh): 1.7 min on 4 vCPUs (Intel Xeon).", "r²SCAN single point with electric field gradients on a coarser k-mesh as a check (9 atoms, 900 k-points): 32 s on 4 vCPUs (Intel Xeon).", "r²SCAN single point (9 atoms, 486 k-points): 41 s on 4 vCPUs (Intel Xeon).", "Together these used 12 vCPU-minutes."]}}